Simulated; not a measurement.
{"property": "adsorption energy", "adsorbate": "InMe3", "adsorbate_name": "trimethylindium", "adsorbate_formula": "C3H9In", "surface": "bare hexagonal La₂O₃(0001)", "series": ["Adsorption of the compounds MMe3 on bare hexagonal La₂O₃(0001), changing the central atom M", "Adsorption of InMe3 on bare oxides, changing the oxide", "Adsorption of InMe3 on hexagonal La₂O₃(0001), changing how the surface is ended"], "definition": "The energy of the slab with one adsorbate, less those of the relaxed clean slab and the free adsorbate, so that a negative one means binding. It has no zero-point, thermal or spin–orbit term.", "method": "Plane-wave PAW DFT, with a dipole correction and Gaussian smearing of 0.01 eV, extrapolated to none. r²SCAN+rVV10 relaxed the slabs at a cutoff of 570 eV with the Γ point. rev-vdW-DF2, RPBE-D3, HSE06-D3 and ωB97M-V are self-consistent single points on those structures, at 510 eV (570 for ωB97M-V). D3 is the dftd3 library's, with zero damping for RPBE and Becke–Johnson damping for HSE06. The free adsorbate is in a box, at Γ, relaxed from a conformer that the learned potential OrbMol chose. The DFT code's cutoffs are the middle of a smooth edge, and its single points have its search for lower electronic states. The slab's runs have no spin, and that with the adsorbate was tested for a magnetic state.", "slab": "The slab was cut from the bulk crystal, with 2 layers of five planes, of which the lowest is held. Its back is bare and relaxed. Its cell has 54 O and 36 La, and one adsorbate on one side, which is 0.83 per nm².", "search": "The learned potential PET-MAD with D3 and another learned potential proposed poses from 240 starts and 48 further moves. DFT took a few steps in 10 trials, and went on to relax 3. The search was for the whole molecule, and didn't look for its reactions, whose products may lie much lower. Starts were put in contact, so a barrier may lie between the gas and a structure here.", "known_errors": "Against 25 measured energies of small molecules on bare MgO, TiO₂ and ZnO, r²SCAN+rVV10 passed our check. It missed them by 0.12 eV on average (20% of their mean), always binding too strongly, and changes between like cases by 0.08 eV (23%). The other methods' errors in the energies were 9% in rev-vdW-DF2, 17% in RPBE-D3, 24% in HSE06-D3 and 19% in ωB97M-V. None of those adsorbates had In, so this case counts as unchecked. In 76 adsorptions of molecules on silicon and, less often, its oxide and nitride, mostly weak ones, the mean differences from our values corrected to CCSD(T) were 8% (0.05 eV) for r²SCAN+rVV10, 10% for rev-vdW-DF2, 12% for ωB97M-V, 15% for RPBE-D3 and 17% for HSE06-D3. In 70 random cases, two searches that were at least as thorough as this one differed by over 0.05 eV in five (by up to 1.2 eV, or about 50%), and in a sixth only one of them found a minimum with the molecule whole. So a lower structure is missed in a few per cent or more. In 25 cases, 1.3 to 2 times the area moved the energy by 0.02 eV on average (1%), and 0.19 at most. In 27 cases on nine crystalline faces, a slab half as thick again moved it by 0.01 eV on average (1%) and 0.08 at most, but on rutile TiO₂(110) the thickness moved it by up to 0.3 eV (12%).", "adsorption_energy_eV": {"r²SCAN+rVV10": -1.73, "rev-vdW-DF2": -1.36, "RPBE-D3": -1.15, "HSE06-D3": -1.95, "ωB97M-V": -1.74}, "agreement": "The 5 functionals agree on the sign. They span 0.80 eV, or 46% of r²SCAN+rVV10's value.", "log10_of_the_desorption_rate_per_s": {"about": "Only an estimate, which takes the binding energy for the barrier. Its prefactor of 1e16 per second is assumed, and could be off by two or three powers of ten. Each 0.1 eV of error in the energy is about another, and r²SCAN+rVV10 mostly binds too strongly, so the true rate is probably higher, and may lie outside the range. A reaction may come first.", "150 °C": {"r²SCAN+rVV10": -5, "range_over_the_functionals": [-7, 2]}, "300 °C": {"r²SCAN+rVV10": 1, "range_over_the_functionals": [-1, 6]}}, "in_r²SCAN+rVV10": {"geometry": {"about": "A bond here is a distance within 0.4 Å of the sum of two covalent radii, or 0.3 Å with H.", "binding": "Its In is bonded to 1 O of the surface; 3 of its C are each bonded to 1 La of the surface.", "bonds_to_the_surface": {"adsorbate In (which had bonds to 3 C) to surface O (which had bonds to 3 La)": {"ang": [2.21], "bond_index_ICOBI": [0.41]}, "adsorbate C (which had bonds to 3 H and 1 In) to surface La (which had bonds to 6 O)": {"ang": [3.17, 3.17, 3.17], "bond_index_ICOBI": [0.09, 0.09, 0.09]}}, "height_of_its_lowest_In_over_the_outermost_O_ang": 2.28, "its_most_changed_bonds_free_and_adsorbed_ang": {"In–C": [[2.169, 2.202], [2.169, 2.202], [2.169, 2.202]]}, "angles_free_and_adsorbed_deg": {"at its bonded In": [[119.3, 120.0, 120.7], [117.7, 117.7, 117.8]]}, "largest_move_in_the_slab_but_for_H_ang": {"La": 0.06}, "shortest_distance_to_its_periodic_images_ang": 6.26}, "parts_of_the_energy_eV": {"straining_the_slab": 0.12, "straining_the_adsorbate": 0.13, "between_its_periodic_images_without_the_slab": 0.0, "joining_the_two_in_those_shapes": -1.98}, "rVV10's_term_within_the_whole_eV": -0.45, "bader_charges_e": {"net_on_the_adsorbate's_atoms": -0.1, "at_its_closest_bonds_before_and_after": {"adsorbate In (which had bonds to 3 C)": [1.23, 1.3], "surface O (which had bonds to 3 La)": [-1.38, -1.38], "adsorbate C (which had bonds to 3 H and 1 In)": [-0.38, -0.44], "surface La (which had bonds to 6 O)": [2.09, 2.09]}}, "dipole_of_the_free_adsorbate_debye": 0.01, "shift_of_the_vacuum_level_on_adsorption_eV": 0.24, "other_relaxed_structures": [{"binding": "Its In is bonded to 1 O of the surface.", "closest_bonds": ["adsorbate In (which had bonds to 3 C) to surface O (which had bonds to 3 La), 2.25 Å"], "energy_from_the_same_zero_eV": -1.43}], "structure": {"about": "In Å, from the slab's nearest atom, with z along the outward normal.", "cell_ang": [[11.786, 0.0, 0.0], [-5.893, 10.207, 0.0], [0.0, 0.0, 31.0]], "adsorbate": ["In 0.00 0.00 2.21", "C 0.00 2.18 2.54", "H 0.00 2.34 3.62", "H -0.90 2.68 2.16", "H 0.89 2.68 2.16", "C 1.89 -1.08 2.55", "H 2.03 -1.16 3.63", "H 2.77 -0.56 2.16", "H 1.87 -2.11 2.16", "C -1.88 -1.09 2.55", "H -2.02 -1.17 3.63", "H -2.76 -0.56 2.16", "H -1.87 -2.11 2.16"], "nearest_atoms_of_the_slab": ["O 0.00 0.00 0.00", "O -1.99 3.42 -0.09", "O 3.95 0.01 -0.09", "O 1.99 3.42 -0.09", "O -3.95 0.01 -0.09", "O -1.97 -3.43 -0.09", "O 1.97 -3.43 -0.08", "La 0.00 2.32 -0.62", "La 2.01 -1.16 -0.62", "La -2.01 -1.16 -0.62"]}}, "orbital_levels_from_the_vacuum_eV": {"about": "A thin slab's edges differ from a thick crystal's, and may be those of either face. An empty level within 1.2 eV of the vacuum is left out.", "r²SCAN+rVV10": {"clean_slab_over_the_whole_zone": {"highest_filled": -5.74, "lowest_empty": -1.34}, "free_adsorbate": {"highest_filled": -6.04, "lowest_empty": -1.29}, "clean_slab_on_the_mesh": {"highest_filled": -5.81, "lowest_empty": -1.34}, "with_the_adsorbate_on_the_mesh": {"highest_filled": -5.91, "lowest_empty": -1.58, "shares_of_those_on_the_adsorbate": [0.73, 0.0]}}, "HSE06": {"clean_slab_over_the_whole_zone": {"highest_filled": -6.36}, "free_adsorbate": {"highest_filled": -6.61, "lowest_empty": -1.21}, "clean_slab_on_the_mesh": {"highest_filled": -6.44}, "with_the_adsorbate_on_the_mesh": {"highest_filled": -6.46, "lowest_empty": -1.28, "shares_of_those_on_the_adsorbate": [0.82, 0.04]}}}, "runs_below": "They are those on the slab with its adsorbate, and any that ran out of memory. The references' had like inputs, and are left out with their warnings. The first steps were stopped after six on purpose, which the DFT code can call a failure.", "run_times": ["relaxations with a learned potential, and not DFT (103 atoms): 27 s on one shared H100.", "search for poses with the learned potential PET-MAD-S 1.6.0 and D3 (103 atoms): 791 s on 16 vCPUs (AMD EPYC).", "r²SCAN+rVV10 first steps from several poses in the DFT code, 3 runs (103 atoms): 275 to 443 s each on 8 vCPUs (AMD EPYC).", "r²SCAN+rVV10 relaxation (103 atoms): 130 s on 8 vCPUs (AMD EPYC).", "r²SCAN+rVV10 single point, 2 runs (103 atoms): 123 to 531 s each on 8 vCPUs (AMD EPYC, Intel Xeon).", "rev-vdW-DF2 and RPBE single points (103 atoms): 54 s on 8 vCPUs (AMD EPYC).", "HSE06 single point (103 atoms): 15 s on one H200.", "ωB97M-V single point (103 atoms): 28 s on one H200."]}